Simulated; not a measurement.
{"property": "core-level binding energies and their shifts (XPS)", "surface": "α-cristobalite SiO₂(101) with 4.9 single silanols per nm²", "species": "WO2Cl2 (dichlorodioxotungsten), adsorbed whole. Its W is bonded to 1 O of the surface. It accepts 2 hydrogen bonds.", "series": ["Core levels after adsorption of compounds of W on α-cristobalite SiO₂(101) with 4.9 single silanols per nm², changing the ligands", "Core levels after adsorption of the compounds MO2Cl2 on α-cristobalite SiO₂(101) with 4.9 single silanols per nm², changing the central atom M", "Core levels after adsorption of WO2Cl2 on the metals, nitrides and oxides that meet in selective deposition, changing the surface"], "slab": "The slab was cut from the bulk crystal, with two sheets of tetrahedra. Its lowest layers are held at the bulk's places, and their cut bonds are capped with H. Its top was annealed with the learned potential PET-MAD-S 1.6, and r²SCAN+rVV10 then chose among several forms. Here its cell has 66 O, 32 Si, 16 H, W and 2 Cl in all, on 1.63 nm², which makes 0.61 of the added species per nm².", "definition": "A binding energy is the energy that takes one electron out of that atom's core shell, with the other electrons relaxed and the nuclei held, as in the main line of an X-ray photoelectron spectrum (XPS). It counts from the clean face's vacuum level, with the substrate's own lines held where they are on the clean face, as spectra are aligned in practice. A measured spectrum counts from the sample's Fermi level, and so lies several eV lower, so it's the distances between the lines here, the substrate's included, that compare with one. A shift is this line less the other, so that a positive one is a higher binding energy. Its initial-state part is the change in the depth of the shell's Kohn–Sham level without a hole, and its final-state part is the rest, which is negative where the hole is better screened. Satellites, multiplets and vibrations are left out.", "method": "Plane-wave PAW DFT in VASP 6.6.1, in r²SCAN, HSE06 and PBEsol, all on that one structure, with a cutoff of 450 eV, real-space projectors, Gaussian smearing of 0.05 eV, the Γ point, and the Coulomb kernel cut off across the vacuum. The PAW files are O, Si_GW, H, W_sv_GW and Cl_GW. Each energy is the difference of two self-consistent total energies, with and without the hole (ΔSCF). The hole is spherical and has no spin, and the rest of the core is frozen. The runs have no spin. The electron leaves the slab. Our own classical correction turns the thin slab, with a hole in every cell, into a thick solid with one hole. It treats the hole as a charge in a layered dielectric (after Komsa and Pasquarello, Phys. Rev. Lett. 110, 095505, 2013), whose permittivity is the slab's own answer to a field in r²SCAN. With a hole the bands' fillings are held, with few or no empty bands, so VASP's warnings of too few bands and of their order are expected. The energy is minimised until a step gains under 3 meV, or for at most 16 steps (twice, if those still gain over 30), in PBEsol from the ground state's orbitals, and then in each other functional from the last one's. That aims at the state which grows out of the ground state, though where the hole pulls an empty level down, electrons can drift into it. Charges are Bader's, from critic2, and count the hole's own. They're only a rough guide to a shift, since a hole makes its atom's basin swell, and the border between two atoms of one element moves easily. So a species' gain of Bader electrons overstates what the hole draws from the slab, most of all where its atom is bonded to the surface. A bond here is a distance within about 0.4 Å of the sum of two covalent radii.", "scale": "The calculation gives only differences, so each functional is made to match one measured line of each element, which no shift depends on: W 4f7/2 at 31.4 eV from the Fermi level in tungsten (as given by the X-Ray Data Booklet), with HSE06 made to match r²SCAN on a smaller cell of it; Cl 2p3/2 at 207.39 eV in HCl gas (as given by Beach, 1985); O 1s at 539.9 eV in H2O gas (as given by Ozaki et al., 2016); Si 2p3/2 at 107.1 eV in SiH4 gas (our estimate from the 107.3 eV that Ozaki et al., 2016 give for Si 2p, which we take for the doublet's centre).", "known_errors": "Our lab check was on OH, water and small molecules on oxides, half of them on TiO₂. r²SCAN missed 14 measured shifts between two lines of one element in one sample by 0.30 eV on average, or 11% of their mean size (HSE06 by 0.31 eV and PBEsol by 0.29 eV), and by 1.1 at most, and had the right sign in 14 of the 14 of 0.2 eV or more. It missed 4 distances between lines of unlike elements by 0.34 eV on average, or 0.16% (HSE06 by 0.26 eV and PBEsol by 0.53 eV), and by 0.5 at most. That met our own marks. It had no case like this one, with such a species on this sort of substrate, so these values' errors may be larger. A transition metal's own line in a compound is less sure: r²SCAN missed 6 measured shifts of Ti, Cr, Fe and Co between gases by 0.45 eV on average, or 18% (HSE06 by 0.30 eV). The scale of W is set in a metallic crystal, and carries over to other materials less well. On such scales r²SCAN's binding energies of gases were off from measurements by -0.1 to +0.1 eV for Sn, -1.2 to -0.3 eV for Ti, -1.1 to -0.3 eV for Cr, +0.3 to +0.4 eV for Fe and +0.2 to +0.9 eV for Co (at most 0.3%), and no other element was tested. A distance between such a line and another element's has that error too, and shifts between like compounds should be surer. On the molecules by which we chose the PAW files, r²SCAN's shifts differed on average from those of all-electron PySCF, whose whole core relaxes, by 0.07 eV for W (1%; 4 molecules; 0.03 eV in the final-state part alone), 0.09 eV for Cl (3%; 7 molecules; 0.03 eV in the final-state part alone), 0.03 eV for O (2%; 8 molecules; 0.05 eV in the final-state part alone) and 0.18 eV for Si (7%; 6 molecules; 0.11 eV in the final-state part alone). In tests on a few insulators and semiconductors, a line moved by 0.03 eV on average and 0.16 at most with the holes twice as far apart, at the same coverage (21 holes, in PBEsol); by 0.03 eV on average and 0.10 at most with a thicker slab (9 holes, in PBEsol); by 0.01 eV on average and 0.08 at most with a finer k-mesh (15 holes, in PBEsol); by 0.03 eV on average and 0.13 at most with a cutoff of 600 eV and exact projectors (9 holes, in r²SCAN). Between our thin slabs of one compound, the distance of the substrate's own lines from each other varies by up to about 0.4 eV (0.7 in SrTiO₃). No shift of a surface species from a free molecule was checked against measurements, and such a one also has the error of the face's vacuum level. The lines are for this coverage, and include the field of the species in the other cells. In three PBEsol tests outside metals, a quarter of the coverage moved a line by 0.14 to 0.37 eV, or 14 to 27% of the species' change to the vacuum level. A line also depends on its structure: bonds 0.02 Å shorter moved one molecule's Hf 4f by 0.22 eV.", "substrate": {"about": "Its own lines are of a hole on one atom near the clean slab's middle, which is only 4 Å under its outermost atoms, moved by their initial-state shifts to the mean of that element's atoms there.", "binding_energy_eV": {"Si 2p3/2": {"r²SCAN": 108.64, "HSE06": 108.69, "PBEsol": 108.4}, "O 1s": {"r²SCAN": 537.97, "HSE06": 537.95, "PBEsol": 537.94}}, "electronic_permittivity_in_the_slab's_middle_in_r²SCAN": 2.2, "change_of_the_vacuum_level_from_the_clean_face's_in_r²SCAN_eV": 0.2}, "lines": [{"line": "W 4f7/2", "atom": "W1", "which_is": "W in WO2Cl2, bonded to 2 O and 2 Cl, and to O of the surface", "atoms_like_it_with_itself": 1, "bond_lengths_ang": {"O": [1.69, 1.72], "Cl": [2.26, 2.26], "surface O": [2.47]}, "height_over_the_clean_face's_outermost_heavy_atom_ang": 1.8, "binding_energy_eV": {"r²SCAN": 41.65, "HSE06": 41.91, "PBEsol": 41.2}, "shifts": [{"from": "free WO2Cl2's W bonded to 2 O and 2 Cl", "eV": {"r²SCAN": -0.67, "HSE06": -0.65, "PBEsol": -0.72}, "initial-state_part_in_r²SCAN_eV": 0.17, "final-state_part_in_r²SCAN_eV": -0.84}], "in_r²SCAN": {"bader_charge_without_and_with_the_hole_e": [2.66, 2.48], "species'_gain_of_bader_electrons_with_the_hole": 0.12, "correction_for_the_hole's_images_already_included_eV": 2.24}}, {"line": "Cl 2p3/2", "atom": "Cl2", "which_is": "Cl in WO2Cl2, bonded to W", "atoms_like_it_with_itself": 2, "bond_lengths_ang": {"W": [2.26]}, "height_over_the_clean_face's_outermost_heavy_atom_ang": 1.1, "binding_energy_eV": {"r²SCAN": 205.68, "HSE06": 205.71, "PBEsol": 205.66}, "shifts": [{"from": "free WO2Cl2's Cl bonded to W", "eV": {"r²SCAN": -1.19, "HSE06": -1.21, "PBEsol": -1.23}, "initial-state_part_in_r²SCAN_eV": -0.39, "final-state_part_in_r²SCAN_eV": -0.8}], "in_r²SCAN": {"bader_charge_without_and_with_the_hole_e": [-0.48, 0.14], "species'_gain_of_bader_electrons_with_the_hole": 0.08, "range_of_the_like_atoms'_initial-state_shifts_from_this_one_eV": [0.0, 0.06], "correction_for_the_hole's_images_already_included_eV": 2.21}}, {"line": "O 1s", "atom": "O3", "which_is": "O in WO2Cl2, bonded to W", "atoms_like_it_with_itself": 2, "bond_lengths_ang": {"W": [1.69]}, "height_over_the_clean_face's_outermost_heavy_atom_ang": 3.3, "binding_energy_eV": {"r²SCAN": 537.29, "HSE06": 537.35, "PBEsol": 537.33}, "shifts": [{"from": "the substrate's own line", "eV": {"r²SCAN": -0.68, "HSE06": -0.6, "PBEsol": -0.61}, "initial-state_part_in_r²SCAN_eV": 0.6, "final-state_part_in_r²SCAN_eV": -1.28}, {"from": "free WO2Cl2's O bonded to W", "eV": {"r²SCAN": -0.84, "HSE06": -0.81, "PBEsol": -0.89}, "initial-state_part_in_r²SCAN_eV": -0.04, "final-state_part_in_r²SCAN_eV": -0.8}], "in_r²SCAN": {"bader_charge_without_and_with_the_hole_e": [-0.79, -0.5], "species'_gain_of_bader_electrons_with_the_hole": 0.11, "correction_for_the_hole's_images_already_included_eV": 2.26}}, {"line": "O 1s", "atom": "O4", "which_is": "surface O bonded to H and Si, and to W of the species", "atoms_like_it_with_itself": 1, "bond_lengths_ang": {"H": [0.98], "Si": [1.66], "species W": [2.47]}, "hydrogen_bonds": ["donated to O, 2.16 Å from the H"], "height_over_the_clean_face's_outermost_heavy_atom_ang": -0.2, "binding_energy_eV": {"r²SCAN": 538.96, "HSE06": 538.98, "PBEsol": 538.86}, "shifts": [{"from": "the substrate's own line", "eV": {"r²SCAN": 0.99, "HSE06": 1.03, "PBEsol": 0.92}, "initial-state_part_in_r²SCAN_eV": 0.91, "final-state_part_in_r²SCAN_eV": 0.08}], "in_r²SCAN": {"bader_charge_without_and_with_the_hole_e": [-1.5, -0.92], "correction_for_the_hole's_images_already_included_eV": 2.07}}], "agreement_of_the_functionals": {"shifts_whose_sign_they_agree_on": 5, "shifts_whose_sign_they_disagree_on": 0, "their_mean_span": "0.08 eV, or 9% of the shifts' mean size"}, "clean_face's_top_atoms'_binding_energies_in_r²SCAN_eV": ["O bonded to H and Si, 0.3 Å deep: 538.52", "O bonded to 2 Si, 1.3 Å deep: 538.13", "O bonded to 2 Si, 1.9 Å deep: 538.04", "O bonded to 2 Si, 2.9 Å deep: 537.98"], "structure": {"about": "In Å, with z along the outward normal. The atoms with lines are numbered, and the rest of the species and the slab's nearest atoms follow.", "cell_ang": [[12.857, 0.0, 0.0], [-2.052, 12.692, 0.0], [0.0, 0.0, 22.0]], "atoms": ["W1 0.00 0.00 0.00", "Cl2 -0.65 -2.06 -0.69", "O3 -0.80 0.04 1.49", "O4 1.34 -0.24 -2.06", "O -0.73 1.29 -0.88", "Cl 2.09 0.50 0.69", "H 2.28 -0.05 -1.87", "Si 1.06 -0.80 -3.61", "H -2.09 2.48 -1.49", "H 0.39 2.76 -1.53", "O 1.90 -2.16 -3.78", "O 1.58 0.32 -4.64", "O -0.49 -1.14 -3.82", "O -2.53 3.04 -2.15", "O 1.07 3.42 -1.72", "O -1.85 1.02 -3.75", "O 4.43 0.10 -1.87", "O 3.56 1.76 -3.61", "Si 2.37 1.74 -4.69", "O -3.02 -1.33 -3.16", "H 4.82 -0.77 -1.69", "Si -2.70 2.38 -3.62"]}, "run_times": ["the ground state of a slab in VASP, in PBEsol and then r²SCAN and then HSE06, with its answer to a field (117 atoms): 1,400 s on 16 vCPUs (Intel Xeon).", "a core hole of a slab in VASP, in PBEsol and then r²SCAN and then HSE06, 4 runs (117 atoms): 831 to 1,283 s each on 16 vCPUs (AMD EPYC)."]}